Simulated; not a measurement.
{"formula": "Ta3Al3C", "space_group": "Fd-3m", "property": "shifts of the vibrations at Γ with pressure", "method": {"name": "harmonic modes at Γ, from force constants by perturbation theory in r²SCAN, in cells with 2% less and more volume, with the shape and atoms relaxed", "program": "The DFT code, with our own scripts for the modes and their slopes", "known_error": "In our only test on a metal, Sb, the slope was nearly twice the measured one, while in 14 insulators without moments, half of 62 measured slopes, all under 10 cm⁻¹ per GPa, were met within 0.4."}, "notes": ["A Grüneisen parameter is −d ln ν/d ln V, and a slope is that times the frequency over the bulk modulus, both at zero pressure and 0 K.", "In our tests, two codes' Grüneisen parameters differed by up to 0.15 for lines above 170 cm⁻¹, and mostly by up to 0.4 for those from 90 to 150, and none under 90 was compared. For a line near 90 cm⁻¹ that pressure softens fast, they were −5.9 and −4.4.", "In our tests on 20 non-magnetic metals in r²SCAN, 1.5 times the k-points along each axis changed the highest line's Grüneisen parameter by 3% or less in 18, and by 10 and 14% in the other two.", "The k-points can move a metal's low modes far: in our tests a denser mesh raised one by half in one metal, and made a large imaginary one real in another.", "The values leave out spin–orbit coupling."], "caution": "Some of these results are doubtful; see the notes after them.", "values": {"highest_mode_slope_cm-1_per_GPa": 4.6, "highest_mode_gruneisen_parameter": 1.45, "least_gruneisen_parameter_of_modes_from_50_cm-1": 1.22, "modes": [{"frequency_cm-1": 92, "symmetry": "Eu", "allowed_in": "neither Raman nor infrared", "gruneisen_parameter": 2.1, "slope_cm-1_per_GPa": 1.0, "kinetic_energy_and_motion": "Ta 99%"}, {"frequency_cm-1": 110, "symmetry": "T2g", "allowed_in": "Raman", "gruneisen_parameter": 2.1, "slope_cm-1_per_GPa": 1.1, "kinetic_energy_and_motion": "Ta 98%"}, {"frequency_cm-1": 117, "symmetry": "T1u", "allowed_in": "infrared", "gruneisen_parameter": 2.0, "slope_cm-1_per_GPa": 1.1, "kinetic_energy_and_motion": "Ta 91%"}, {"frequency_cm-1": 122, "symmetry": "Eg", "allowed_in": "Raman", "gruneisen_parameter": 1.4, "slope_cm-1_per_GPa": 0.8, "kinetic_energy_and_motion": "Ta 100%"}, {"frequency_cm-1": 123, "symmetry": "A2u", "allowed_in": "neither Raman nor infrared", "gruneisen_parameter": 2.0, "slope_cm-1_per_GPa": 1.2, "kinetic_energy_and_motion": "Ta 99%"}, {"frequency_cm-1": 131, "symmetry": "T2g", "allowed_in": "Raman", "gruneisen_parameter": 1.3, "slope_cm-1_per_GPa": 0.8, "kinetic_energy_and_motion": "Ta 94%"}, {"frequency_cm-1": 134, "symmetry": "T2u", "allowed_in": "neither Raman nor infrared", "gruneisen_parameter": 2.0, "slope_cm-1_per_GPa": 1.3, "kinetic_energy_and_motion": "Ta 86%"}, {"frequency_cm-1": 135, "symmetry": "T1g", "allowed_in": "neither Raman nor infrared", "gruneisen_parameter": 1.7, "slope_cm-1_per_GPa": 1.1, "kinetic_energy_and_motion": "Ta 97%"}, {"frequency_cm-1": 139, "symmetry": "T1g", "allowed_in": "neither Raman nor infrared", "gruneisen_parameter": 2.5, "slope_cm-1_per_GPa": 1.7, "kinetic_energy_and_motion": "Ta 99%"}, {"frequency_cm-1": 142, "symmetry": "T1u", "allowed_in": "infrared", "gruneisen_parameter": 1.3, "slope_cm-1_per_GPa": 0.9, "kinetic_energy_and_motion": "Ta 94%"}, {"frequency_cm-1": 151, "symmetry": "T2u", "allowed_in": "neither Raman nor infrared", "gruneisen_parameter": 1.5, "slope_cm-1_per_GPa": 1.1, "kinetic_energy_and_motion": "Ta 92%"}, {"frequency_cm-1": 155, "symmetry": "A1g", "allowed_in": "Raman", "gruneisen_parameter": 1.8, "slope_cm-1_per_GPa": 1.3, "kinetic_energy_and_motion": "Ta 100%"}, {"frequency_cm-1": 182, "symmetry": "Eu", "allowed_in": "neither Raman nor infrared", "gruneisen_parameter": 2.28, "slope_cm-1_per_GPa": 2.0, "kinetic_energy_and_motion": "Al 100%"}, {"frequency_cm-1": 184, "symmetry": "T2g", "allowed_in": "Raman", "gruneisen_parameter": 2.08, "slope_cm-1_per_GPa": 1.9, "kinetic_energy_and_motion": "Ta 100%"}, {"frequency_cm-1": 202, "symmetry": "T2u", "allowed_in": "neither Raman nor infrared", "gruneisen_parameter": 1.75, "slope_cm-1_per_GPa": 1.7, "kinetic_energy_and_motion": "Al 82%, Ta 18%"}, {"frequency_cm-1": 224, "symmetry": "T1u", "allowed_in": "infrared", "gruneisen_parameter": 1.65, "slope_cm-1_per_GPa": 1.8, "kinetic_energy_and_motion": "Al 88%"}, {"frequency_cm-1": 270, "symmetry": "T1u", "allowed_in": "infrared", "gruneisen_parameter": 1.77, "slope_cm-1_per_GPa": 2.4, "kinetic_energy_and_motion": "Al 91%"}, {"frequency_cm-1": 301, "symmetry": "A2u", "allowed_in": "neither Raman nor infrared", "gruneisen_parameter": 1.55, "slope_cm-1_per_GPa": 2.3, "kinetic_energy_and_motion": "Al 100%"}, {"frequency_cm-1": 336, "symmetry": "Eg", "allowed_in": "Raman", "gruneisen_parameter": 1.62, "slope_cm-1_per_GPa": 2.7, "kinetic_energy_and_motion": "Al 100%"}, {"frequency_cm-1": 336, "symmetry": "T2g", "allowed_in": "Raman", "gruneisen_parameter": 1.22, "slope_cm-1_per_GPa": 2.0, "kinetic_energy_and_motion": "Al 93%"}, {"frequency_cm-1": 337, "symmetry": "T1g", "allowed_in": "neither Raman nor infrared", "gruneisen_parameter": 1.43, "slope_cm-1_per_GPa": 2.4, "kinetic_energy_and_motion": "Al 95%"}, {"frequency_cm-1": 339, "symmetry": "T2g", "allowed_in": "Raman", "gruneisen_parameter": 1.61, "slope_cm-1_per_GPa": 2.7, "kinetic_energy_and_motion": "Al 100%"}, {"frequency_cm-1": 355, "symmetry": "T1u", "allowed_in": "infrared", "gruneisen_parameter": 1.32, "slope_cm-1_per_GPa": 2.3, "kinetic_energy_and_motion": "Al 96%"}, {"frequency_cm-1": 362, "symmetry": "A1g", "allowed_in": "Raman", "gruneisen_parameter": 1.62, "slope_cm-1_per_GPa": 2.9, "kinetic_energy_and_motion": "Al 100%"}, {"frequency_cm-1": 391, "symmetry": "T2u", "allowed_in": "neither Raman nor infrared", "gruneisen_parameter": 1.54, "slope_cm-1_per_GPa": 3.0, "kinetic_energy_and_motion": "Al 99%"}, {"frequency_cm-1": 404, "symmetry": "Eu", "allowed_in": "neither Raman nor infrared", "gruneisen_parameter": 1.64, "slope_cm-1_per_GPa": 3.3, "kinetic_energy_and_motion": "Al 100%"}, {"frequency_cm-1": 465, "symmetry": "A2u", "allowed_in": "neither Raman nor infrared", "gruneisen_parameter": 1.46, "slope_cm-1_per_GPa": 3.3, "kinetic_energy_and_motion": "Al 100%"}, {"frequency_cm-1": 467, "symmetry": "T1u", "allowed_in": "infrared", "gruneisen_parameter": 1.53, "slope_cm-1_per_GPa": 3.5, "kinetic_energy_and_motion": "Al 100%"}, {"frequency_cm-1": 584, "symmetry": "T2u", "allowed_in": "neither Raman nor infrared", "gruneisen_parameter": 1.64, "slope_cm-1_per_GPa": 4.7, "kinetic_energy_and_motion": "C 96%; stretches Ta–C"}, {"frequency_cm-1": 585, "symmetry": "T1u", "allowed_in": "infrared", "gruneisen_parameter": 1.66, "slope_cm-1_per_GPa": 4.8, "kinetic_energy_and_motion": "C 96%; stretches Ta–C"}, {"frequency_cm-1": 628, "symmetry": "A2u", "allowed_in": "neither Raman nor infrared", "gruneisen_parameter": 1.46, "slope_cm-1_per_GPa": 4.5, "kinetic_energy_and_motion": "C 99%; stretches Ta–C"}, {"frequency_cm-1": 637, "symmetry": "T1u", "allowed_in": "infrared", "gruneisen_parameter": 1.45, "slope_cm-1_per_GPa": 4.5, "kinetic_energy_and_motion": "C 99%; stretches Ta–C"}, {"frequency_cm-1": 649, "symmetry": "Eu", "allowed_in": "neither Raman nor infrared", "gruneisen_parameter": 1.45, "slope_cm-1_per_GPa": 4.6, "kinetic_energy_and_motion": "C 99%; stretches Ta–C"}], "bulk_modulus_GPa": 203}, "structure": {"origin_choice": 2, "cell": {"a": 11.737}, "sites": [["Ta", "48f", 0.4351, 0.125, 0.125], ["Al", "16c", 0, 0, 0], ["Al", "32e", 0.2123, 0.2123, 0.2123], ["C", "16d", 0.5, 0.5, 0.5]], "relaxed_in": "r²SCAN", "starting_structure": "a calculated one from the Alexandria database"}, "ground_state": {"method": "r²SCAN", "program": "dft", "energy_above_hull_meV_per_atom": 49, "magnetic_order": "none"}, "notes_on_the_results": {"notes": ["If it's really a metal, free electrons largely hide the infrared lines.", "A separate calculation of its harmonic spectrum, by frozen waves, found no imaginary mode at its own wavevectors."]}, "run_times": {"this_property": ["r²SCAN relaxation in a fixed cell, 3 runs (28 atoms, 6×6×6 k-mesh): from 17 s (2 steps) to 35 s (3 steps) on 16 vCPUs (Intel Xeon), summing to 73 s.", "r²SCAN DFPT Γ-point phonons with their ground state, 3 runs (28 atoms, 6×6×6 k-mesh): 15 to 28 min each on 16 vCPUs, summing to 64 min.", "Together these used 18 vCPU-hours."]}}